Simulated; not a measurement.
{"formula": "Pd2AsO4", "space_group": "P-1", "property": "magnetic moments under pressure", "method": {"name": "r²SCAN, from cells of slightly less and more volume with the shape and atoms relaxed, at 0 K", "program": "dft", "known_error": "In our tests of r²SCAN on three strongly magnetic metals, the net moment's fall with pressure was within 12% of the measured one in two of them, but three times too small in YFe₂, and in 29 crystals whose d ln m/d ln V was 1 or more, another meta-GGA found no magnetic order in half, and typically differed by a factor of two in the rest."}, "notes": ["The remaining notes are on the crystal's structure and ground state.", "Without a U, r²SCAN can turn an insulating oxide or halide with moments into a metal.", "r²SCAN can give a metal moments that are too large, or that the real one lacks, and can choose the wrong order."], "caution": "The crystal's structure or ground state is in some doubt; see the notes after the results.", "values": {"log_moment_slope_with_log_volume": 1.58, "hydrostatic_bulk_modulus_GPa": 49.0}, "structure": {"cell": {"a": 5.491, "b": 6.173, "c": 6.673, "alpha": 115.12, "beta": 98.34, "gamma": 108.93}, "sites": [["Pd", "1a", 0, 0, 0], ["Pd", "1b", 0, 0, 0.5], ["Pd", "1c", 0, 0.5, 0], ["Pd", "1e", 0.5, 0.5, 0], ["As", "2i", 0.3388, 0.6803, 0.6888], ["O", "2i", 0.0377, 0.6383, 0.7728], ["O", "2i", 0.1223, 0.8869, 0.2245], ["O", "2i", 0.3273, 0.3627, 0.6542], ["O", "2i", 0.4016, 0.1729, 0.02]], "relaxed_in": "r²SCAN", "starting_structure": "a guess, made by putting other elements into another crystal's structure, and relaxing or resizing it with learned potentials"}, "ground_state": {"method": "r²SCAN", "program": "dft", "energy_above_hull_meV_per_atom": 135, "magnetic_order": "ferromagnetic", "kind_of_order_is_decided_in_this_method": false}, "notes_on_the_results": {"notes": ["With 2% less and more volume (steps of 0.02 in ln V), and the shape and atoms relaxed, in the same magnetic order, the pressure changes by +1.04 and −0.92 GPa, which is a bulk modulus of 49.0 GPa. Each 1% of volume changes a by 0.29%, b by 0.20% and c by 0.65%, and the angles too.", "The integral of the spin density's size, which is 0.07 μB per atom, changes by −2.81% when squeezed and by +3.53% when stretched, so d ln m/d ln V is 1.58. The net moment doesn't change.", "The remaining notes are on the crystal's structure and ground state.", "The magnetic order is undecided, since the lowest states are too close to rank with confidence."]}, "run_times": {"this_property": ["r²SCAN relaxation in a fixed cell, 11 runs (14 atoms, 504 k-points, spin-polarised): from 97 s (3 steps) to 3.9 min (5 steps) on 16 vCPUs (Intel Xeon), summing to 28 min."]}}